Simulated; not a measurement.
{"formula": "GdYBr6", "space_group": "C2", "property": "one free layer's structure and bands, and the energy to peel it off the crystal", "method": {"name": "r²SCAN+rVV10, with HSE06 for the gap that is marked so", "program": "dft", "known_error": "Layers with moments or a Hubbard U are all but untested against measurement, and in our tests of r²SCAN+rVV10 on others its exfoliation energies lay within the wide scatter of measurements for three crystals and 35% under the one measurement for a fourth, the gaps of 11 monolayers were on average a fifth narrower than tunnelling spectra give on a substrate (which itself narrows them), and the ionisation energies of three dichalcogenides were within 0.15 eV of the usual values on a substrate, so that with the narrow gaps their affinities came out 0.4 to 0.6 eV too large, while wide-gap BN's ionisation energy was 1.5 eV too small. Those tests were all without HSE06."}, "notes": ["The layer's values leave out spin–orbit coupling.", "The free layer keeps the order of spins that it has within the crystal, and no other was tried.", "The shortest contact between the crystal's layers is Br–Br.", "The layer was relaxed with about 14 Å of vacuum between its images, keeping its symmetry, and wasn't tested for distortions or unstable vibrations. Its cell is converged to about 0.3% by its stress, with any steps made between relaxations in fixed cells.", "The space group and the ground state are the bulk crystal's, as are the sizes of the errors in the later notes, though their warnings about the method hold for the layer too.", "The remaining notes are on the crystal's structure and ground state.", "The gap of a halide in r²SCAN+rVV10 is typically 25 to 35% too narrow, by our tests.", "r²SCAN+rVV10 can choose the wrong magnetic order, or give one to a crystal that really has none."], "caution": "Some of these results are doubtful; see the notes after them.", "structure": {"free_layer": {"layer_group_in_its_standard_setting": "p312", "cell": {"a": 7.139, "b": 7.139, "gamma": 120.0}, "columns": ["element", "x", "y", "height_Å", "moment_within_its_sphere_μB"], "atoms": [["Gd", 0.0, 0.0, 0.0, 6.97], ["Y", 0.3333, 0.6667, 0.0, 0.0], ["Br", 0.0221, 0.6856, -1.601, -0.01], ["Br", 0.3144, 0.3365, -1.601, -0.01], ["Br", 0.6635, 0.9779, -1.601, -0.01], ["Br", 0.0221, 0.3365, 1.601, -0.01], ["Br", 0.3144, 0.9779, 1.601, -0.01], ["Br", 0.6635, 0.6856, 1.601, -0.01]], "relaxed_in": "r²SCAN+rVV10"}, "bulk_crystal": {"cell": {"a": 7.129, "b": 12.315, "c": 6.783, "beta": 110.45}, "sites": [["Gd", "2a", 0, 0, 0], ["Y", "2a", 0, 0.6672, 0], ["Br", "4c", 0.2413, 0.6605, 0.7522], ["Br", "4c", 0.2306, 0.832, 0.2548], ["Br", "4c", 0.2457, 0.0086, 0.7515]], "relaxed_in": "r²SCAN+rVV10", "starting_structure": "a calculated one from the Open Quantum Materials Database"}}, "values": {"exfoliation_energy_meV_per_Å2": 10.0, "exfoliation_energy_meV_per_atom": 55, "layer_band_gap_eV": 3.66, "layer_gap_is_direct": null, "layer_least_direct_gap_within_one_spin_eV": 3.73, "layer_least_direct_gap_at": "M", "layer_band_gap_hse06_eV": 5.17, "layer_ionisation_energy_eV": 7.88, "layer_electron_affinity_eV": 4.21, "layer_magnetic_order": "ferromagnetic", "layer_net_moment_μB_per_formula_unit": 7.0, "layer_thickness_between_outermost_nuclei_Å": 3.2, "layer_strain_when_freed_percent": {"least": 0.1, "greatest": 0.4}, "layer_spacing_in_the_crystal_Å": 6.36, "shortest_contact_between_layers_Å": 3.91}, "ground_state": {"method": "r²SCAN+rVV10", "program": "dft", "energy_above_hull_meV_per_atom": 14, "magnetic_order": "ferromagnetic", "kind_of_order_is_decided_in_this_method": false}, "notes_on_the_results": {"notes": ["The layer's gap comes out indirect, with its valence top at Γ and its conduction bottom at M, but by under 0.1 eV, too little for the method to settle.", "In HSE06, by the DFT code, at the same positions and without spin–orbit coupling, the layer's gap is 5.17 eV. The crystal's gap in HSE06 is 4.64 eV.", "The remaining notes are on the crystal's structure and ground state.", "The magnetic order is undecided, since the lowest states are too close to rank with confidence.", "The gap depends on the order: in r²SCAN+rVV10 and on the same k-points, another state, with opposed spins and no net moment, has a gap that is 0.05 eV wider."]}, "run_times": {"this_property": ["r²SCAN+rVV10 single point, 5 runs (8 atoms, spin-polarised): from 30 s (80 k-points) to 60 s (16 k-points, cell with vacuum) on 4 vCPUs (Intel Xeon), summing to 3.6 min.", "r²SCAN+rVV10 single point, 4 runs (8 atoms, 80 k-points, spin-polarised): 8 to 11 s each on 16 vCPUs (AMD EPYC), summing to 38 s.", "r²SCAN+rVV10 relaxation in a fixed cell, 4 runs (8 atoms, 16 k-points, spin-polarised, cell with vacuum, 4 steps): 11 to 14 s each on 16 vCPUs (AMD EPYC), summing to 47 s.", "r²SCAN+rVV10 single point with band energies, 2 runs (8 atoms, 16 k-points, spin-polarised, cell with vacuum): 14 s (bands at 28 k-points) and 19 s (bands at 34 k-points) on 16 vCPUs (AMD EPYC).", "HSE06 single point with band energies, 2 runs (8 atoms, bands at 4 k-points, spin-polarised): 42 s (3×3×3 k-mesh) and 60 s (12 k-points, cell with vacuum) on 16 vCPUs (AMD EPYC).", "Together these used 73 vCPU-minutes."]}}